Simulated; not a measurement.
{"reaction": "CF3I → CF3 + I", "what": "Loss of I from trifluoroiodomethane as a radical, in the gas", "about": "Each species is calculated as one uncharged molecule in vacuum, in its lowest form found, whatever its form in a real solid, liquid or vapour. Molecules are chosen to fill series, and some have never been made.", "series": ["Loss of X from CF3X as a radical, in the gas", "Loss of I from CIZ3 as a radical, in the gas"], "method": {"program": "The DFT code, in Gaussian basis sets, with all electrons and scalar relativity (X2C).", "structures": "Shapes, conformers and spins were searched with the learned potential OrbMol-v2. The lowest few of each spin were then relaxed in PBE0-D3(BJ), which also gave the harmonic vibrations. That used x2c-TZVPPall on C and H, and the energies' basis on other atoms.", "energies": "Single points on those structures, each with a search for lower electronic states, in x2c-TZVPPall (quadruple zeta from K on) with added diffuse functions, and with no counterpoise correction. Open shells are unrestricted, and so is a singlet where that lowers it. Each species has the spin that is lowest in ωB97M-V, which is the main method. ωB97M(2) is a double hybrid.", "CCSD(T)": "On restricted Hartree–Fock orbitals, in x2c-TZVPPall, plus MP2's change on going to x2c-QZVPPall with added diffuse functions. Hf to Hg instead have cc-pwCVTZ-PP and cc-pwCVQZ-PP, with core potentials. The valence is correlated, with any shells just under it, and the rest is frozen. It isn't extrapolated to a complete basis.", "thermal_terms": "An ideal gas at 1 bar, of rigid rotors with PBE0-D3(BJ)'s unscaled harmonic vibrations. The entropy of modes under about 100 cm⁻¹ is damped by Grimme's formula. Only one conformer counts, so entropies and free energies of floppy molecules are rough. All the methods share these terms, and the spin–orbit shift.", "charges_and_bond_orders": "Intrinsic charges and spin populations come from the DFT code's own form of intrinsic atomic orbitals, and bond orders are Wiberg–Mayer indices in similar orbitals.", "spin_orbit_coupling": "Its shift is that of self-consistent two-component PBE0, in a triple-zeta basis with spin–orbit core potentials on heavy atoms. A light degenerate radical has its first-order lowering instead, and a free F, Cl or Br atom has its hydride's shift plus that lowering (an atom's from the DFT code's built-in PBE atom)."}, "check_against_measurements": "On 36 measured main-group bond enthalpies (nearly all to H, halogens or alkyls, and none of them to Ga or In), ωB97M-V is off by a mean of 10 kJ/mol (3.1%), and passes the marks that were set beforehand. Its changes between like molecules are 18% off, and 40 of the 40 clear ones have the right sign. The other methods' mean errors are PBE0-D3(BJ) 4.7% on 39, r²SCAN-D4 5.4% on 39, ωB97M(2) 3.3%, CCSD(T) 3.3% on 38. Cases that the two ωB97M functionals were probably fitted to don't count for those.", "check_of_the_search": "Of 139 random reactions that were searched again, with 2.5 times the effort and other random starts, 0 of 263 species and 2 of 32 saddles came out over 4 kJ/mol lower. The largest fall in a barrier was 41 kJ/mol (13%). The reaction enthalpies moved by a mean of 0.1 kJ/mol (0.04%). That leaves out 1 whose repeat hadn't ended.", "products_less_reactants": {"enthalpy_at_298_K_kJ_per_mol": {"ωB97M-V": 218.0, "PBE0-D3(BJ)": 212.8, "r²SCAN-D4": 209.2, "ωB97M(2)": 222.7, "CCSD(T)": 220.4}, "agreement": "The 5 values agree on its sign. They span 13 kJ/mol, or 6% of ωB97M-V's.", "its_parts_kJ_per_mol": {"ωB97M-V electronic energy": 250.4, "spin–orbit shift": -30.6, "PBE0-D3(BJ) zero-point energy": -4.6, "heating to 298 K": 2.8}, "PBE0-D3(BJ)_entropy_at_298_K_J_per_mol_K": 138, "ωB97M-V_Gibbs_energy_at_1_bar_kJ_per_mol": {"298 K": 177, "500 K": 149, "700 K": 122}, "D3(BJ)_dispersion's_part_of_PBE0's_value_kJ_per_mol": 5.0}, "the_broken_bond_in_PBE0-D3(BJ)": {"ligand": "I", "distances_Å": {"C–I": 2.147}, "bond_order": 0.94, "relaxed_force_constant_N_per_m": 211, "ligand's_intrinsic_charge_e": 0.07, "ligand's_Bader_charge_e": 0.14, "electronic_energy_to_part_the_unrelaxed_fragments_kJ_per_mol": 251, "their_relaxation_afterwards_kJ_per_mol": {"the rest": -7, "the ligand": 0}}, "ceilings_on_the_rate": {"method": "A rough ceiling, as no path was searched: the equilibrium constant, times the rate at which the two products would rejoin if every collision of hard spheres 5 Å across did so, and at most kT/h. A barrier to rejoining, a change of spin or the need to line up makes the real rate lower, perhaps by powers of ten. It's the forward rate alone, in the high-pressure limit, so a small molecule at a reactor's pressure can be far slower, and a surface far faster. The rates aren't checked against measurements, and an error of 10 kJ/mol changes one 8-fold at 300 °C. The methods share their entropies, whose error can be tenfold too, and isn't in the spread.", "200 °C": {"log10_of_the_rate_per_s": {"ωB97M-V": -7.1, "PBE0-D3(BJ)": -6.5, "r²SCAN-D4": -6.1, "ωB97M(2)": -7.6, "CCSD(T)": -7.4}, "spread_across_methods_in_powers_of_ten": 1.5, "in_ωB97M-V": {"set_by": "the products' parting", "ΔH_kJ_per_mol": 218, "log10_of_the_prefactor_of_exp(−ΔH/RT)_per_s": 16.9}}, "300 °C": {"log10_of_the_rate_per_s": {"ωB97M-V": -2.9, "PBE0-D3(BJ)": -2.5, "r²SCAN-D4": -2.1, "ωB97M(2)": -3.4, "CCSD(T)": -3.2}, "spread_across_methods_in_powers_of_ten": 1.2, "in_ωB97M-V": {"set_by": "the products' parting", "ΔH_kJ_per_mol": 217, "log10_of_the_prefactor_of_exp(−ΔH/RT)_per_s": 16.9}}, "400 °C": {"log10_of_the_rate_per_s": {"ωB97M-V": 0.0, "PBE0-D3(BJ)": 0.4, "r²SCAN-D4": 0.6, "ωB97M(2)": -0.4, "CCSD(T)": -0.2}, "spread_across_methods_in_powers_of_ten": 1.0, "in_ωB97M-V": {"set_by": "the products' parting", "ΔH_kJ_per_mol": 217, "log10_of_the_prefactor_of_exp(−ΔH/RT)_per_s": 16.8}}}, "species": [{"species": "CF3I", "name": "trifluoroiodomethane", "formula": "CF3I", "spin": "singlet", "starts_relaxed": {"by the learned potential": 16, "by DFT, until clearly higher": 3}, "in_PBE0-D3(BJ)": {"bonds_to_the_centre": [{"ligand": "F", "count": 3, "distances_Å": {"C–F": 1.324}, "bond_order": 0.92, "relaxed_force_constant_N_per_m": 570, "ligand's_intrinsic_charge_e": -0.27}, {"ligand": "I", "count": 1, "distances_Å": {"C–I": 2.147}, "bond_order": 0.94, "relaxed_force_constant_N_per_m": 211, "ligand's_intrinsic_charge_e": 0.07}], "angles_degrees": {"F–C–F": [109], "F–C–I": [110]}, "centre's_charge_e": {"intrinsic": 0.75, "Bader": 1.81}, "dipole_moment_D": 0.75, "highest_filled_level_eV": -8.29, "orbital_gap_eV": 6.42, "zero_point_energy_kJ_per_mol": 36.9, "entropy_at_298_K_J_per_mol_K": 307, "strongest_harmonic_infrared_bands_[cm⁻¹,km/mol]": [[540, 1], [755, 52], [1081, 572], [1211, 470]], "atoms_Å": "C 0.000 0.000 0.000; F 0.993 -0.714 -0.508; F 0.382 1.266 0.066; F -0.243 -0.431 1.228; I -1.756 -0.189 -1.220"}}, {"species": "CF3", "name": "trifluoromethyl radical", "formula": "CF3", "spin": "doublet", "⟨S²⟩_in_ωB97M-V": 0.752, "starts_relaxed": {"by the learned potential": 16, "by DFT, until clearly higher": 3}, "in_PBE0-D3(BJ)": {"bonds_to_the_centre": [{"ligand": "F", "count": 3, "distances_Å": {"C–F": 1.313}, "bond_order": 1.0, "relaxed_force_constant_N_per_m": 632, "ligand's_intrinsic_charge_e": -0.26}], "angles_degrees": {"F–C–F": [111]}, "centre's_charge_e": {"intrinsic": 0.79, "Bader": 1.95}, "centre's_intrinsic_spin_population": 0.78, "dipole_moment_D": 0.27, "highest_filled_level_eV": -7.96, "orbital_gap_eV": 5.58, "zero_point_energy_kJ_per_mol": 32.3, "entropy_at_298_K_J_per_mol_K": 264, "strongest_harmonic_infrared_bands_[cm⁻¹,km/mol]": [[512, 3], [709, 12], [1103, 36], [1281, 717]], "atoms_Å": "C 0.000 0.000 0.000; F -0.898 0.553 0.782; F -0.102 0.441 -1.233; F 1.214 0.169 0.471"}}, {"species": "I", "name": "iodine atom", "formula": "I", "smiles": "[I]", "spin": "doublet", "⟨S²⟩_in_ωB97M-V": 0.753}], "run_times": ["search over shapes, conformers and spins, with the learned potential OrbMol-v2, 2 runs (4 to 5 atoms): 9 to 16 s each on 4 vCPUs (AMD EPYC).", "PBE0-D3(BJ) relaxations and vibrations, in the DFT code, 3 runs (1 to 5 atoms): 6 to 99 s each on 4 vCPUs (AMD EPYC).", "single points in four functionals, with PBE0's charges and bond orders, in the DFT code, 3 runs (1 to 5 atoms): 7 to 29 s each on 4 vCPUs (AMD EPYC).", "PBE0 single points without and with spin–orbit coupling, in the DFT code, 3 runs (1 to 5 atoms): 4 to 6 s each on 4 vCPUs (AMD EPYC).", "CCSD(T) in a triple-zeta basis, and MP2 in a quadruple-zeta one, in the DFT code (5 atoms): 13 s on 8 vCPUs (AMD EPYC).", "CCSD(T) in a triple-zeta basis, and MP2 in a quadruple-zeta one, in the DFT code, 2 runs (1 to 4 atoms): 5 to 14 s each on 4 vCPUs (AMD EPYC).", "PBE0-D3(BJ) single points of the two unrelaxed fragments, in the DFT code (4 atoms): 4 s on 4 vCPUs (AMD EPYC)."]}